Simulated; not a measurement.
{"formula": "Cs2LiNiI6", "space_group": "P-3m1", "property": "altermagnetism and spin splitting", "method": {"name": "r²SCAN+U+rVV10 (U = 2.4 eV on Ni)", "program": "dft", "known_error": "Its classing of a given order agreed with a second analysis for all 137 antiferromagnets in our tests, so it is as sure as the calculated order and structure."}, "notes": ["These values belong to the calculated collinear order, which may well not be the real one, and another order would have others.", "In the calculated order, spins are opposed in all of the Ni–Ni pairs at 6.91 Å and in none at 7.88 Å. The real crystal's pattern can be another.", "The values leave out spin–orbit coupling.", "The remaining notes are on the crystal's structure and ground state.", "r²SCAN+U+rVV10 can choose the wrong magnetic order, or give one to a crystal that really has none."], "caution": "The crystal's structure or ground state is in some doubt; see the notes after the results.", "structure": {"cell": {"a": 7.876, "c": 6.909}, "sites": [["Cs", "2d", "1/3", "2/3", 0.2495], ["Li", "1a", 0, 0, 0], ["Ni", "1b", 0, 0, 0.5], ["I", "6i", 0.1643, 0.8357, 0.7318]], "relaxed_in": "r²SCAN+U+rVV10 (U = 2.4 eV on Ni)", "starting_structure": "a calculated one from the Alexandria database"}, "values": {"is_altermagnet": false, "largest_spin_moment_within_a_sphere_μB": 1.44}, "ground_state": {"method": "r²SCAN+U+rVV10", "program": "dft", "energy_above_hull_meV_per_atom": 50, "magnetic_order": "antiferromagnetic", "kind_of_order_is_decided_in_this_method": false}, "notes_on_the_results": {"notes": ["It isn't an altermagnet, since a translation takes one spin's atoms to the other's, which makes the two spins' bands the same at every k-point. None of the orders that were searched is one.", "The remaining notes are on the crystal's structure and ground state.", "The magnetic order is undecided, since the lowest states are too close to rank with confidence.", "The crystal comes out as a metal with its U, which suits insulators: a U favours moments, and an order of charges or orbitals that would open a gap can be missed.", "Spin–orbit coupling takes the ground state's density of states at the Fermi level from 0.36 to 0.62 per eV per atom. So large a change may come from a sharp peak, and is then unreliable."]}}